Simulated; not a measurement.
{"formula": "Sc6In3Ga", "space_group": "P2_1/m", "property": "magnetic ground state among collinear orders", "method": {"name": "r²SCAN", "program": "dft", "known_error": "On metals with no moment on V to Ni or in an f shell in our tests, it told rightly whether a magnet has a net moment or is an antiferromagnet in 4 of 7, gave moments to 7 of 18 that have no magnetic order, and made weak magnets' moments several times too large. Its competing phases and elements may have used any of our builds. Put on one zero, their energies agreed within 0.13 meV per atom in nine of ten, but about one magnetic run in fifty ended in another state."}, "notes": ["The moments are spins alone, and a site's is that within a sphere whose radius is about 0.4 of its atom's shortest bond.", "A label such as Sc1 counts that element's sites, in the structure's order.", "The polarisation is averaged over about 0.1 eV.", "r²SCAN can give a metal moments that are too large, or that the real one lacks, and can choose the wrong order."], "caution": "Some of these results are doubtful; see the notes after them.", "values": {"magnetic_order": "ferromagnetic", "kind_of_order_is_decided_in_this_method": true, "net_moment_μB_per_formula_unit": 2.7, "magnetisation_T": 0.14, "site_moments_μB": {"Sc1": 0.27, "Sc2": 0.24, "Sc3": 0.59, "Sc4": 0.23, "Sc5": 0.29, "Sc6": 0.2, "In2": -0.05, "Ga": -0.06}, "spin_polarisation_at_fermi_level_percent": 27, "list_of_orders": [{"order": "parallel spins", "energy_meV_per_magnetic_atom": 0}, {"order": "spins opposed in none of the Sc3–Sc4 pairs at 3.17 Å, all of the Sc5–Sc6 pairs at 4.60 Å and all of the Sc5–Sc5 pairs at 4.78 Å (0.2 to 0.6 μB on only 5/6 of the Sc)", "energy_meV_per_magnetic_atom": 9.3}, {"order": "spins opposed in none of the Sc3–Sc4 pairs at 3.17 Å, all of the Sc2–Sc6 pairs at 3.84 Å, none of the Sc5–Sc6 pairs at 4.60 Å and none of the Sc5–Sc5 pairs at 4.78 Å (0.2 to 0.6 μB on only 5/6 of the Sc)", "energy_meV_per_magnetic_atom": 18.5}]}, "structure": {"cell": {"a": 8.823, "b": 4.88, "c": 10.607, "beta": 104.58}, "sites": [["Sc", "2e", 0.0476, 0.25, 0.413], ["Sc", "2e", 0.2739, 0.25, 0.0017], ["Sc", "2e", 0.3638, 0.25, 0.3099], ["Sc", "2e", 0.4089, 0.25, 0.6157], ["Sc", "2e", 0.6479, 0.25, 0.1835], ["Sc", "2e", 0.8395, 0.25, 0.8186], ["In", "2e", 0.1267, 0.25, 0.7137], ["In", "2e", 0.7203, 0.25, 0.5229], ["In", "2e", 0.9702, 0.25, 0.1122], ["Ga", "2e", 0.5543, 0.25, 0.8832]], "relaxed_in": "r²SCAN", "starting_structure": "a calculated one from the Alexandria database"}, "ground_state": {"method": "r²SCAN", "program": "dft", "energy_above_hull_meV_per_atom": 70}, "notes_on_the_results": {"notes": ["By their coarse meshes of k-points, the list's energies can be several meV off.", "This is the lowest state found from 45 collinear starts. The list's distances and energies, per magnetic atom, are from rougher runs with fewer k-points, on the structure relaxed from parallel spins. With the full k-points, and relaxed only where that promised a gain, the best other state lies 8.3 meV per magnetic atom higher. Most of the moment lies outside the spheres of the atoms that count as magnetic, so these energies aren't couplings between those atoms' spins. The list leaves out further states, from +39 up. The atoms that count as magnetic here are 1/6 of the Sc."]}}